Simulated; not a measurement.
{"formula": "Co2NiPdAl4", "space_group": "R-3m", "property": "magnetic ground state among collinear orders", "method": {"name": "r²SCAN", "program": "dft", "known_error": "On metals of V to Ni other than oxides and halides in our tests, it told rightly whether a magnet has a net moment or is an antiferromagnet in 82 of 96, made strong magnets' net moments 14% too large on average, and gave moments to 13 of 22 that have no magnetic order. Its competing phases and elements may have used any of our builds. Put on one zero, their energies agreed within 0.13 meV per atom in nine of ten, but about one magnetic run in fifty ended in another state."}, "notes": ["The moments are spins alone, and a site's is that within a sphere whose radius is about 0.4 of its atom's shortest bond.", "The polarisation is averaged over about 0.1 eV.", "Moments that are too large can reverse the polarisation's sign, as they do in iron.", "r²SCAN puts the magnetic metals Cr, Fe and Co too low in energy beside many of their compounds, so one that has been made can seem unstable, most of all where that element is among its competing phases.", "In our tests r²SCAN made most magnetic metals' net moments too large, a few by over half. A weak moment can be several times too large, and even a large one may not be real."], "caution": "Some of these results are doubtful; see the notes after them.", "values": {"magnetic_order": "ferromagnetic", "kind_of_order_is_decided_in_this_method": true, "net_moment_μB_per_formula_unit": 2.45, "magnetisation_T": 0.29, "site_moments_μB": {"Co": 1.17, "Ni": 0.36, "Pd": 0.12}, "spin_polarisation_at_fermi_level_percent": 40, "list_of_orders": [{"order": "parallel spins", "energy_meV_per_magnetic_atom": 0}, {"order": "spins opposed in 2/3 of the Co–Co pairs at 4.10 Å and 2/3 at 4.15 Å (0.1 μB on Ni)", "energy_meV_per_magnetic_atom": 34}, {"order": "spins opposed in 1/6 of the Co–Ni pairs at 2.91 Å, 1/3 of the Co–Co pairs at 4.10 Å and 1/3 at 4.15 Å", "energy_meV_per_magnetic_atom": 49}]}, "structure": {"cell": {"a": 4.119, "c": 20.221}, "sites": [["Co", "6c", 0, 0, 0.2507], ["Ni", "3a", 0, 0, 0], ["Pd", "3b", 0, 0, 0.5], ["Al", "6c", 0, 0, 0.1216], ["Al", "6c", 0, 0, 0.3723]], "relaxed_in": "r²SCAN", "starting_structure": "a calculated one from the Alexandria database"}, "ground_state": {"method": "r²SCAN", "program": "dft", "energy_above_hull_meV_per_atom": 35}, "notes_on_the_results": {"notes": ["By their coarse meshes of k-points, the list's energies can be several meV off.", "This is the lowest state found from 11 collinear starts. The list's distances and energies, per Co, are from rougher runs with fewer k-points, on the structure relaxed from parallel spins. With the two compared states relaxed and with the full k-points, the best other state lies 27 meV per Co higher. The list leaves out further states, from +52 up."]}}